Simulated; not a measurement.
{"formula": "Mg2Pd5Bi", "space_group": "I4/mmm", "property": "plasma frequency and Fermi velocity", "method": {"name": "r²SCAN", "program": "The DFT code and BoltzTraP2 26.3.1", "known_error": "In our tests on 28 metals, its plasma frequencies missed the measured ones by 13% in the median and were mostly too high, most of all in the magnets Fe and FeSn, at 1.7 and 2.6 times the measured."}, "notes": ["BoltzTraP2 interpolated the bands from 351 irreducible k-points. The sums over the Fermi surface are at 300 K, without spin–orbit coupling. The plasma frequency is Drude's, unscreened. All electrons are taken to have one mean free path λ, which isn't calculated. Correlations that make electrons heavier are left out."], "structure": {"cell": {"a": 4.157, "c": 15.221}, "sites": [["Mg", "4e", 0, 0, 0.2474], ["Pd", "2a", 0, 0, 0], ["Pd", "8g", 0, 0.5, 0.1349], ["Bi", "2b", 0, 0, 0.5]], "relaxed_in": "r²SCAN", "starting_structure": "a calculated one from the Alexandria database"}, "values": {"plasma_frequency_eV": 4.67, "rms_fermi_velocity_1e5_m_per_s": 6.3, "resistivity_times_mean_free_path_1e-16_ohm_m2": 15.0, "lowest_plasma_frequency_eV": 4.62, "highest_plasma_frequency_eV": 4.77, "resistivity_times_mean_free_path_along_best_axis_1e-16_ohm_m2": 14.2, "resistivity_times_mean_free_path_along_worst_axis_1e-16_ohm_m2": 15.4}, "ground_state": {"method": "r²SCAN", "program": "dft", "energy_above_hull_meV_per_atom": 56, "magnetic_order": "none"}, "notes_on_the_results": {"notes": ["The plasma frequency is 4.62 eV in the ab plane and 4.77 along c, with a root mean square of 4.67. On their own k-mesh, these sums have 0.35 states per eV and atom at the Fermi level.", "The resistivity times λ is 15.4 × 10⁻¹⁶ Ω m² in the ab plane and 14.2 along c, with a harmonic mean of 15.0.", "The remaining notes are on the crystal's structure and ground state.", "The crystal lies 56 meV per atom above another structure of this formula, one built by analogy with a form of Mg₂Pd₅Sb, in space group Pbam."]}, "run_times": {"this_property": ["r²SCAN single point with band energies, 2 runs (8 atoms, 400 k-points): 15 s (bands at 60 k-points) and 21 s (bands at 161 k-points) on 4 vCPUs (Intel Xeon).", "r²SCAN single point with band energies, 3 runs (8 atoms, 400 k-points): from 15 s (bands at 351 k-points) to 25 s (bands at 320 k-points) on 16 vCPUs (Intel Xeon), summing to 62 s.", "BoltzTraP2, band interpolation and Boltzmann transport, 3 runs (8 atoms, 3 bands): from 4 s (161 irreducible k-points) to 6 s (351 irreducible k-points) on 4 vCPUs (AMD EPYC), summing to 15 s.", "Together these used 20 vCPU-minutes."]}}